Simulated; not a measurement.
{"formula": "Mg3Au4Zn4", "space_group": "Immm", "property": "Mössbauer parameters", "of": {"nucleus": "197Au"}, "method": {"name": "r²SCAN", "program": "dft", "known_error": "Those of linear gold(I) were 11 to 38% too small, and those of square-planar gold(III) up to 1.9 mm/s off, most of all where the measured one is near zero."}, "notes": ["Spin–orbit coupling is left out, which can move the gradients at and beside Au. In our tests it moved some heavy elements' by next to nothing, and Bi's in Bi₂Se₃ by over half.", "The line was fitted to shifts from −1.47 to +2.45 mm/s, so one outside that range may be further off."], "caution": "Some of these results are doubtful; see the notes after them.", "values": {"sites": {"Au1": {"isomer_shift_mm_per_s": null, "quadrupole_splitting_mm_per_s": 1.57, "Vzz_1e21_V_per_m2": 13.9, "asymmetry": 0.63, "Vzz_axis": "along a"}, "Au2": {"isomer_shift_mm_per_s": null, "quadrupole_splitting_mm_per_s": -0.95, "Vzz_1e21_V_per_m2": -8.95, "asymmetry": 0.13, "Vzz_axis": "along c"}}}, "structure": {"cell": {"a": 3.275, "b": 7.545, "c": 15.707}, "sites": [["Mg", "2a", 0, 0, 0], ["Mg", "4j", 0.5, 0, 0.3955], ["Au", "4h", 0, 0.2083, 0.5], ["Au", "4i", 0, 0, 0.2528], ["Zn", "8l", 0, 0.3097, 0.3409]], "relaxed_in": "r²SCAN", "starting_structure": "a calculated one from the Alexandria database"}, "ground_state": {"method": "r²SCAN", "program": "dft", "energy_above_hull_meV_per_atom": 62, "magnetic_order": "none"}, "notes_on_the_results": {"notes": ["The parameters are for atoms at rest. Velocities are for the γ ray of 77.3 keV. The splitting has the sign of eQVzz, for the ground level's tabulated quadrupole moment Q of +547 mb (Stone, IAEA, INDC(NDS)-0833, 2021). A site's number counts its element's sites in the structure's order.", "At Au1 the isomer shift comes out as +4.85 mm/s.", "At Au2 the isomer shift comes out as +4.85 mm/s.", "At Au2, a coarser mesh of k-points changes the quadrupole splitting by 0.10 mm/s.", "By Löwdin's projections in the DFT code, Au1's d orbitals hold 9.82 electrons, and dxy + dx²−y² − (dxz + dyz)/2 − dz² is −0.02, with z along the axis of Vzz; Au2's d orbitals hold 9.81 electrons, and dxy + dx²−y² − (dxz + dyz)/2 − dz² is +0.01, with z along the axis of Vzz. These counts move charge from anions to cations, so they compare only between sites with like neighbours, and to about 0.03 electron. A positive imbalance makes Vzz more positive, but uneven p orbitals, which aren't counted, often outweigh it.", "The isomer shift is against a source in Pt, from the density at the nucleus by a straight line that is fitted to the measured shifts of 12 sites. It misses those by nearly a fifth of their range, so the shift isn't given as a value.", "The remaining notes are on the crystal's structure and ground state.", "The crystal's relaxation moved far from the starting structure."]}, "run_times": {"this_property": ["r²SCAN single point with electric field gradients (11 atoms, 960 k-points): 47 s on 4 vCPUs (Intel Xeon).", "r²SCAN single point with electric field gradients on a coarser k-mesh as a check (11 atoms, 512 k-points): 69 s on 4 vCPUs (Intel Xeon).", "r²SCAN single point (11 atoms, 540 k-points): 43 s on 16 vCPUs (Intel Xeon).", "Together these used 19 vCPU-minutes."]}}